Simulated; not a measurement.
{"formula": "YSi2", "space_group": "P6/mmm", "property": "dilute substitutional solute", "of": {"solute": "W"}, "method": {"name": "r²SCAN supercell, relaxed in a fixed cell and corrected for its strain", "program": "dft", "known_error": "In pure non-magnetic metals, plain r²SCAN missed 22 measured heats of solution by 0.13 eV on average and up to 0.5, 32 changes of volume by 0.6 Å³ and up to 3.8, with transition metals' the worst, and 18 bindings with a vacancy by 0.07 eV and up to 0.2, and all three heats at saturation were 0.3 to 0.7 eV too high; no compound was checked."}, "notes": ["One atom of W took the place of one of Si or Y in a supercell of 48 atoms that repeats every 10.7 Å, and the atoms were relaxed in the fixed cell. Each of two unlike sites was calculated.", "No site between the atoms was calculated. Each relaxation kept its starting symmetry, so a lower form with less would have been missed. Zero-point motion and the entropy of vibrations are left out.", "Only the kinds of vacancy beside the solute were calculated, and the host's commonest may be another.", "The remaining notes are on the crystal's structure and ground state.", "A real form can lie above another if it is made at high pressure or temperature. DFT can also misrank two forms, as r²SCAN puts rutile above anatase, and hcp Co above bcc."], "values": {"replaces": "Si", "heat_of_solution_from_its_element_eV": 0.82, "chemical_potential_of_the_replaced_atom_for_that_heat_from_its_element_eV": 0.0, "heat_of_solution_at_saturation_eV": 1.75, "change_of_volume_Å3_per_solute_atom": 7.2, "strongest_binding_with_a_neighbouring_vacancy_eV": -0.51, "that_vacancy_is_of": "Si"}, "structure": {"cell": {"a": 4.066, "c": 4.002}, "sites": [["Y", "1a", 0, 0, 0], ["Si", "2d", "1/3", "2/3", 0.5]], "relaxed_in": "r²SCAN", "starting_structure": "a calculated one from the Materials Project"}, "ground_state": {"method": "r²SCAN", "program": "dft", "energy_above_hull_meV_per_atom": 96, "magnetic_order": "none"}, "notes_on_the_results": {"notes": ["Its heat of solution on Si is 0.82 eV, counted from bcc W (space group Im-3m). That is for the growth of the host that favours the solute most, with a chemical potential, counted from the element at 0 K, of 0.00 eV for Si, in equilibrium with solid Y₃Si₅ from our own calculations. It would be 3.50 eV on Y, in the growth that favours each. At saturation the heat on Si is 1.75 eV, with chemical potentials, counted from the elements at 0 K, of −0.94 eV for W and 0.00 eV for Si, in equilibrium with solid Y₃Si₅ from our own calculations and solid WSi₂ from the Materials Project. That heat depends on how stable solid Y₃Si₅ really is, for which only a predicted structure was used. The higher that is, the less dissolves. The host lies 96 meV per atom above its competing phases, which set the chemical potentials. Its own atoms' are on average that much higher, and one element's may be several times that, which would shift the heats.", "Relaxing moves the nearest atoms: 3 Si by 0.01 Å outwards on average. By the cell's stress and the host's bulk modulus, each atom of W would swell the crystal by 7.2 Å³, or 37% of a mean atom's volume. For the fixed cell's strain, 0.01 eV has been taken off its energy there. The W has next to no moment.", "Its binding energy with a vacancy of Si at 2.35 Å is −0.51 eV, so they repel. There the W, which is on Si, moves 0.58 Å towards the empty site, which is 25% of the way. That is counted from the solute and the vacancy in cells of their own, with every cell corrected for its strain.", "The remaining notes are on the crystal's structure and ground state.", "Another structure of this formula, one from the Materials Project in space group I4_1/amd, lies 17 meV per atom below the crystal."]}, "run_times": {"this_property": ["Choice of a supercell: 3 s on 16 vCPUs (AMD EPYC).", "r²SCAN single point, 3 runs (3 atoms, 3,072 k-points): 8 to 15 s each on 4 vCPUs (AMD EPYC), summing to 38 s.", "r²SCAN single point, 9 runs: from 19 s (48 atoms, 16 k-points, spin-polarised) to 2.4 min (47 atoms, 192 k-points) on 16 vCPUs (AMD EPYC), summing to 13 min.", "r²SCAN relaxation in a fixed cell, 9 runs (16 k-points): from 17 s (48 atoms, 5 steps) to 47 s (47 atoms, 10 steps) on 16 vCPUs (AMD EPYC), summing to 4.7 min.", "Together these used 4.8 vCPU-hours.", "Its runs, timed or not, include those on the perfect crystal, but not any shared ones behind its elements' energies and its competing phases."]}}